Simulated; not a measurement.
{"formula": "BiI3", "space_group": "R-3", "property": "relaxed structure and ground state", "method": {"name": "PBE", "program": "dft", "in_general": "The crystal is relaxed with density functional theory in a plane-wave PAW code, using PBE, a GGA functional, with spin. DFT starts from a learned potential's guess (PET-MAD or PET-OMat) where that lies near the starting structure, and from the starting structure too where the guess goes far. A few collinear magnetic orders are tried wherever a moment survives, and the relaxation keeps the starting symmetry unless such an order lowers it. All this is at 0 K, for perfectly ordered crystals, without zero-point energy, spin–orbit coupling, a Hubbard U or long-range dispersion forces.", "caveats": ["Spin–orbit coupling, which is left out, may narrow this gap. In our tests on 266 insulators with bismuth, pooled over methods from PBE and r²SCAN to hybrids and G₀W₀, it took 0.45 eV off the gap in the median, and up to 1.7."]}, "caution": "Some of these results are doubtful; see the notes after them.", "structure": {"cell": {"a": 7.837, "c": 23.378}, "sites": [["Bi", "6c", 0, 0, 0.1667], ["I", "18f", 0.0213, 0.3338, 0.9112]], "relaxed_in": "PBE", "starting_structure": "a measured one from the Crystallography Open Database", "before_relaxation": {"space_group": "R-3", "cell": {"a": 7.516, "c": 20.718}, "sites": [["Bi", "6c", 0, 0, 0.1667], ["I", "18f", 0.002, 0.3415, 0.9195]]}}, "values": {"volume_Å3_per_atom": 51.81, "density_g_per_cm3": 4.72, "formation_energy_eV_per_atom": -0.487, "band_gap_eV": 2.53, "least_direct_gap_eV": 2.61, "magnetic_order": "none"}, "measured": ["Measured at an unlisted temperature: a = 7.516 Å and c = 20.718 Å (Zeitschrift für Kristallographie 123, 67, 1966; COD 8104287). The relaxed volume is 22.7% larger. In the measured cell, the relaxed fractional coordinates put every atom within 0.25 Å of its measured place."], "notes_on_the_results": {"notes": ["Relaxed BiI₃: space group R-3, 8 atoms in the primitive cell, 51.81 Å³ per atom, 4.72 g/cm³", "Neighbours: Bi has 6 I at 3.12 Å [BiI₆ octahedron, angles 87 to 94°]. I has 2 Bi at 3.12 Å (93° apart).", "The strongest bonds, judged by their lengths, form layers, and the shortest contact between those is I–I at 4.87 Å.", "Formation energy: −0.487 eV per atom, from rhombohedral Bi (space group R-3m) and solid I₂ (space group Cmce).", "Magnetism: no moments survive from a start with parallel spins.", "Band gap (PBE): 2.53 eV, indirect, from a point near k = (0.11, 0.11, 0.83) to the zone-boundary point k = (0, 0, 1.5). At their nearest, the two edges' k-points lie 0.25 Å⁻¹ apart. The least direct gap is 2.61 eV, at a point near k = (0.04, 0.04, 1.5). Spin–orbit coupling, which is left out, may narrow this gap. In our tests on 266 insulators with bismuth, pooled over methods from PBE and r²SCAN to hybrids and G₀W₀, it took 0.45 eV off the gap in the median, and up to 1.7. Here k is in the reciprocal axes of the conventional cell."], "on_the_method": {"caveats": ["Its layers, chains or molecules are all but unbound in this functional, so its volume probably depends on where the relaxation stopped."]}}, "run_times": {"this_calculation": ["PBE single point (8 atoms, 3×3×3 k-mesh, spin-polarised): 8 s on 4 vCPUs (AMD EPYC).", "PBE relaxation, 2 runs (8 atoms): 6 s (25 k-points, 2 steps) and 21 s (3×3×3 k-mesh, 9 steps) on 4 vCPUs (AMD EPYC).", "PBE relaxation (8 atoms, 100 k-points, 2 steps): 5 s on 16 vCPUs (AMD EPYC).", "PBE single point with band energies, 3 runs (8 atoms, 25 k-points): from 7 s (bands at 25 k-points) to 13 s (bands at 53 k-points) on 4 vCPUs (AMD EPYC), summing to 27 s.", "Together these used 5.5 vCPU-minutes."]}}